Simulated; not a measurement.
{"material": "ScRh₃ on β-Ga₂O₃(100)", "family": "contacts to zinc oxide and gallium oxide", "design": {"semiconductor": "beta-Ga2O3", "face": "(100)", "contact": "ScRh3"}, "name": "ScRh₃ on β-Ga₂O₃(100)", "semiconductor": "beta-Ga2O3", "semiconductor_face": "(100)", "contact": "ScRh3", "contact_structure": "relaxed from COD 2310176", "contact_space_group": "Pm-3m", "spin": "none, so any magnetic order is left out", "terminating_element": null, "segregated_element": null, "method": "Periodic cells of alternating semiconductor and contact, each with two interfaces and its own orientation of the contact, which takes the strain. The learned potential PET-MAD chose each cell's endings and arrangement. The DFT code then relaxed all but the semiconductor's middle in r²SCAN (PAW, 480 eV). A barrier joins r²SCAN's Fermi level to the bulk's HSE06 band edges through the electrostatic potential in that middle. It and the interface energy are means of the cell's two interfaces. The interface energy is against the bulk semiconductor and the strained contact, whose strain energy is the learned potential's, at the chemical potentials given, which are in the middle of any range that is left free, and against the pure element for any added atoms. That with no reservoir has each cell at the potentials that favour it least, of those that the two crystals allow. A relaxation has settled once its forces are under 0.12 eV/Å and the next step promises under 0.03 eV, or once they are under 0.35 eV/Å and two steps have gained under 0.03 eV.", "check_against_measurements": {"summary": "This method failed its comparison with measurements on such contacts. Against published electron barriers of 28 contacts on ZnO and β-Ga₂O₃, it was 0.57 eV off (root mean square), and 0.28 eV too low on average. The difference between two contacts was 0.75 eV off, which is worse than the 0.25 eV of predicting none, as it makes barriers vary with the metal far more than measured ones do. Compounds and interface energies are unchecked. That comparison came before the search was made to favour stoichiometric faces, and a rerun of most of its cases was still worse than predicting none. The calculated gaps of ZnO and β-Ga₂O₃ are only 2.50 and 4.19 eV, against a measured 3.35 (as quoted in Allen's thesis, University of Canterbury, 2008) and 4.88 (as quoted by Mock et al., Physical Review B 96, 245205, 2017), so hole barriers are probably too low. So these values are this method's, and aren't known to be a real contact's.", "properties": {}}, "notes": ["every interface is clean and at 0 K; the search lets the outer 3 to 4 Å of each crystal mix, which for a reactive metal can take up most or all of the contact, as that may be only 11 Å thick", "the search is short and can miss the lowest arrangement, and the barriers have no image lowering or band bending", "the k-mesh is shifted to leave out the zone's centre, so states at a band's very edge aren't sampled; a negative barrier means that the Fermi level lies in the band, and its size is rough", "in choosing the cells, any more or less O than a stoichiometric face has was priced at whichever end of the semiconductor's range of chemical potentials favours it least"], "caution": "Some of these results are doubtful; see the notes after them.", "electron_barrier_eV": 0.29, "hole_barrier_eV": 3.9, "hse06_band_gap_eV": 4.19, "interface_energy_J_per_m2": -0.8, "interface_energy_with_no_reservoir_J_per_m2": 0.39, "values_are": "means over the cells", "cells_without_a_result": 0, "barrier_standard_error_eV": 0.16, "barrier_standard_error_is": "from the 0.27 eV by which such a contact's cells usually scatter", "chemical_potentials_against_the_elements_eV": {"Ga": -2.61, "O": -1.74, "Sc": -1.31, "Rh": -0.44}, "cells": [{"contact_face": "(111)", "contact_strains_percent": [5.4, -4.5], "area_angstrom2": 52.9, "formula": "Ga40O60Rh34Sc16", "electron_barrier_eV": 0.02, "hole_barrier_eV": 4.16, "interface_energy_J_per_m2": -0.54, "rough_electron_barriers_at_the_semiconductors_upper_and_lower_faces_from_the_field_in_its_middle_eV": [0.32, -0.27], "depth_of_the_deepest_atom_whose_bonding_differs_from_the_bulks_angstrom": 6.1, "k_mesh": [6, 4, 1], "largest_force_eV_per_angstrom": 0.107, "relaxation_settled": true, "thickest_mixed_layer_angstrom": 2.6, "contact_atoms": 50, "contact_atoms_over_3.6_angstrom_from_the_semiconductors": 27, "structure_from_the_learned_potential": {"lattice_angstrom": [[0.0, 5.808, 0.0], [-9.115, 0.0, 0.0], [4.028, -1.67, 35.193]], "species": ["Sc", "Sc", "Rh", "Rh", "Rh", "Rh", "Rh", "Rh", "Rh", "Rh", "Rh", "Rh", "Rh", "Rh", "Sc", "Sc", "Ga", "Ga", "Sc", "Sc", "O", "O", "O", "O", "O", "O", "Ga", "Ga", "Ga", "Ga", "Ga", "O", "Ga", "O", "O", "O", "O", "O", "O", "O", "O", "O", "O", "O", "Ga", "Ga", "Ga", "Ga", "Ga", "Ga", "O", "O", "O", "O", "O", "O", "Ga", "Ga", "Ga", "Ga", "Ga", "Ga", "O", "O", "O", "O", "O", "O", "O", "O", "O", "O", "O", "O", "Ga", "Ga", "Ga", "Ga", "Ga", "Ga", "O", "O", "O", "O", "O", "O", "Ga", "Ga", "Ga", "Ga", "Ga", "Ga", "O", "O", "O", "O", "O", "O", "O", "O", "O", "Ga", "O", "O", "O", "Ga", "Ga", "Ga", "Ga", "Ga", "O", "O", "O", "O", "O", "O", "Sc", "Sc", "Sc", "Sc", "Rh", "Rh", "Rh", "Ga", "Rh", "Ga", "Rh", "Sc", "Rh", "Sc", "Rh", "Rh", "Rh", "Rh", "Rh", "Rh", "Sc", "Sc", "Rh", "Rh", "Rh", "Rh", "Rh", "Rh", "Sc", "Sc", "Rh", "Rh", "Rh", "Rh"], "cartesian_positions_angstrom": [[-2.759, 4.581, -14.498], [-7.35, 1.697, -14.421], [-2.847, 1.678, -14.357], [-7.392, 4.564, -14.342], [-5.097, 0.152, -14.354], [-0.532, 0.31, -14.349], [-0.552, 3.022, -14.337], [-5.091, 3.202, -14.351], [-0.017, 4.55, -12.337], [-4.533, 1.675, -12.261], [-2.131, 0.278, -12.19], [-6.964, 0.238, -12.178], [-2.153, 3.072, -12.152], [-6.936, 3.115, -12.119], [-4.619, 4.578, -11.968], [-9.09, 1.695, -10.996], [-6.003, 1.592, -10.316], [-3.12, 1.599, -10.31], [-7.514, 4.812, -9.857], [-1.664, 4.824, -9.849], [-0.016, 0.125, -9.242], [-6.124, 0.203, -9.008], [-9.103, 2.987, -9.011], [-3.004, 0.225, -8.983], [-6.117, 3.009, -8.872], [-2.976, 3.022, -8.872], [-4.549, 3.028, -7.831], [-7.639, 2.864, -7.791], [-1.452, 2.869, -7.79], [-0.001, -0.021, -7.123], [-6.042, 0.016, -7.111], [-7.613, 4.588, -7.207], [-3.072, 0.018, -7.093], [-1.5, 4.588, -7.192], [-4.556, 4.608, -6.965], [-4.557, 1.427, -6.893], [-7.64, 1.325, -6.873], [-1.469, 1.33, -6.871], [-3.023, 0.15, -5.104], [0.001, 0.124, -5.106], [-6.09, 0.148, -5.108], [-3.038, 2.77, -4.931], [0.0, 2.77, -4.931], [-6.076, 2.77, -4.931], [-1.519, 1.561, -4.864], [-7.596, 1.561, -4.864], [-4.557, 1.561, -4.864], [-3.038, 4.38, -4.054], [0.0, 4.38, -4.054], [-6.076, 4.38, -4.054], [-1.519, 4.423, -3.02], [-7.596, 4.423, -3.02], [-4.557, 4.423, -3.02], [-1.519, 1.426, -2.931], [-7.596, 1.426, -2.931], [-4.557, 1.426, -2.931], [0.0, 1.469, -1.897], [-6.076, 1.469, -1.897], [-3.038, 1.469, -1.897], [-1.519, 4.288, -1.087], [-7.596, 4.288, -1.087], [-4.557, 4.288, -1.087], [0.0, 3.079, -1.02], [-6.076, 3.079, -1.02], [-3.038, 3.079, -1.02], [0.0, 5.69, -0.913], [-6.076, 5.69, -0.913], [-3.038, 5.69, -0.913], [-1.519, 4.504, 0.913], [-7.596, 4.504, 0.913], [-4.557, 4.504, 0.913], [-1.519, 1.308, 1.02], [-7.596, 1.308, 1.02], [-4.557, 1.308, 1.02], [0.0, 0.099, 1.087], [-6.076, 0.099, 1.087], [-3.038, 0.099, 1.087], [-1.519, 2.918, 1.897], [-7.596, 2.918, 1.897], [-4.557, 2.918, 1.897], [0.0, 2.961, 2.931], [-6.076, 2.961, 2.931], [-3.038, 2.961, 2.931], [0.0, 5.772, 3.02], [-6.076, 5.772, 3.02], [-3.038, 5.772, 3.02], [-7.596, 0.006, 4.054], [-4.557, 0.006, 4.054], [-1.519, 0.006, 4.054], [0.0, 2.826, 4.864], [-6.076, 2.826, 4.864], [-3.038, 2.826, 4.864], [-7.596, 1.616, 4.931], [-4.557, 1.616, 4.931], [-1.519, 1.616, 4.931], [-7.659, 4.258, 5.13], [-4.565, 4.217, 5.031], [-1.458, 4.216, 5.11], [-3.004, 5.541, 6.751], [-6.102, 3.125, 6.783], [-3.02, 2.988, 6.9], [-4.558, 4.423, 6.97], [-6.111, 5.64, 7.084], [-9.115, 2.999, 7.094], [-9.118, 5.659, 7.264], [-1.478, 4.392, 7.192], [-7.657, 4.402, 7.208], [-3.034, 1.281, 7.588], [-6.048, 1.566, 7.621], [-9.106, 1.459, 8.18], [-4.538, 1.426, 8.73], [-4.583, 4.275, 8.845], [-1.737, 1.48, 8.956], [-7.362, 1.398, 8.975], [-7.316, 4.12, 9.153], [-1.813, 4.462, 9.141], [-5.927, 5.51, 9.596], [-3.235, 3.121, 9.651], [-2.026, 0.054, 10.579], [-6.982, 2.745, 10.604], [-4.196, 1.483, 11.823], [-8.88, 1.486, 11.845], [-4.052, 4.385, 11.869], [-8.746, 4.771, 11.954], [-6.364, 5.77, 12.096], [-1.941, 2.786, 12.172], [-1.26, 4.429, 13.955], [-3.557, 0.022, 14.059], [-5.833, 1.554, 14.072], [-8.125, 2.899, 14.113], [-3.598, 2.898, 14.091], [-5.822, 4.27, 14.106], [-8.084, 0.036, 14.116], [-1.251, 1.37, 14.122], [-8.796, 1.452, 16.353], [-4.23, 4.353, 16.324], [-6.484, 0.017, 16.317], [-1.934, 2.936, 16.272], [-8.783, 4.388, 16.305], [-4.226, 1.475, 16.32], [-6.534, 2.909, 16.366], [-1.976, 0.006, 16.343], [-7.202, 4.397, 18.551], [-2.644, 1.487, 18.544], [-4.943, 2.905, 18.596], [-0.394, -0.001, 18.57], [-7.204, 1.423, 18.56], [-2.653, 4.324, 18.563], [-4.899, 0.007, 18.555], [-0.351, 2.914, 18.537]]}, "structure_relaxed_in_r2scan": {"lattice_angstrom": [[0.0, 5.808, 0.0], [-9.115, 0.0, 0.0], [4.075, -1.67, 35.126]], "species": ["Sc", "Sc", "Rh", "Rh", "Rh", "Rh", "Rh", "Rh", "Rh", "Rh", "Rh", "Rh", "Rh", "Rh", "Sc", "Sc", "Ga", "Ga", "Sc", "Sc", "O", "O", "O", "O", "O", "O", "Ga", "Ga", "Ga", "Ga", "Ga", "O", "Ga", "O", "O", "O", "O", "O", "O", "O", "O", "O", "O", "O", "Ga", "Ga", "Ga", "Ga", "Ga", "Ga", "O", "O", "O", "O", "O", "O", "Ga", "Ga", "Ga", "Ga", "Ga", "Ga", "O", "O", "O", "O", "O", "O", "O", "O", "O", "O", "O", "O", "Ga", "Ga", "Ga", "Ga", "Ga", "Ga", "O", "O", "O", "O", "O", "O", "Ga", "Ga", "Ga", "Ga", "Ga", "Ga", "O", "O", "O", "O", "O", "O", "O", "O", "O", "Ga", "O", "O", "O", "Ga", "Ga", "Ga", "Ga", "Ga", "O", "O", "O", "O", "O", "O", "Sc", "Sc", "Sc", "Sc", "Rh", "Rh", "Rh", "Ga", "Rh", "Ga", "Rh", "Sc", "Rh", "Sc", "Rh", "Rh", "Rh", "Rh", "Rh", "Rh", "Sc", "Sc", "Rh", "Rh", "Rh", "Rh", "Rh", "Rh", "Sc", "Sc", "Rh", "Rh", "Rh", "Rh"], "cartesian_positions_angstrom": [[-2.671, 4.585, -14.479], [-7.319, 1.709, -14.407], [-2.915, 1.686, -14.365], [-7.427, 4.562, -14.303], [-5.1, 0.154, -14.292], [-0.495, 0.35, -14.282], [-0.537, 2.975, -14.262], [-5.094, 3.21, -14.304], [-0.039, 4.557, -12.307], [-4.523, 1.687, -12.224], [-2.111, 0.33, -12.169], [-6.988, 0.245, -12.152], [-2.138, 3.048, -12.112], [-6.964, 3.096, -12.09], [-4.616, 4.586, -12.047], [-9.092, 1.674, -10.957], [-5.998, 1.582, -10.306], [-3.124, 1.579, -10.28], [-7.496, 4.803, -9.889], [-1.674, 4.793, -9.907], [-0.014, 0.093, -9.187], [-6.143, 0.202, -8.977], [-9.108, 2.968, -8.979], [-2.99, 0.203, -8.96], [-6.12, 3.014, -8.85], [-2.981, 3.017, -8.841], [-4.554, 3.026, -7.822], [-7.636, 2.872, -7.778], [-1.461, 2.88, -7.772], [-0.003, -0.02, -7.163], [-6.048, 0.003, -7.105], [-7.615, 4.578, -7.132], [-3.066, 0.0, -7.094], [-1.499, 4.576, -7.106], [-4.559, 4.6, -6.932], [-4.56, 1.421, -6.867], [-7.639, 1.331, -6.847], [-1.474, 1.334, -6.846], [-3.03, 0.159, -5.067], [0.002, 0.141, -5.065], [-6.086, 0.158, -5.069], [-3.038, 2.77, -4.931], [0.0, 2.77, -4.931], [-6.076, 2.77, -4.931], [-1.519, 1.561, -4.864], [-7.596, 1.561, -4.864], [-4.557, 1.561, -4.864], [-3.038, 4.38, -4.054], [0.0, 4.38, -4.054], [-6.076, 4.38, -4.054], [-1.519, 4.423, -3.02], [-7.596, 4.423, -3.02], [-4.557, 4.423, -3.02], [-1.519, 1.426, -2.931], [-7.596, 1.426, -2.931], [-4.557, 1.426, -2.931], [0.0, 1.469, -1.897], [-6.076, 1.469, -1.897], [-3.038, 1.469, -1.897], [-1.519, 4.288, -1.087], [-7.596, 4.288, -1.087], [-4.557, 4.288, -1.087], [0.0, 3.079, -1.02], [-6.076, 3.079, -1.02], [-3.038, 3.079, -1.02], [0.0, 5.69, -0.913], [-6.076, 5.69, -0.913], [-3.038, 5.69, -0.913], [-1.519, 4.504, 0.913], [-7.596, 4.504, 0.913], [-4.557, 4.504, 0.913], [-1.519, 1.308, 1.02], [-7.596, 1.308, 1.02], [-4.557, 1.308, 1.02], [0.0, 0.099, 1.087], [-6.076, 0.099, 1.087], [-3.038, 0.099, 1.087], [-1.519, 2.918, 1.897], [-7.596, 2.918, 1.897], [-4.557, 2.918, 1.897], [0.0, 2.961, 2.931], [-6.076, 2.961, 2.931], [-3.038, 2.961, 2.931], [0.0, 5.772, 3.02], [-6.076, 5.772, 3.02], [-3.038, 5.772, 3.02], [-7.596, 0.006, 4.054], [-4.557, 0.006, 4.054], [-1.519, 0.006, 4.054], [0.0, 2.826, 4.864], [-6.076, 2.826, 4.864], [-3.038, 2.826, 4.864], [-7.596, 1.616, 4.931], [-4.557, 1.616, 4.931], [-1.519, 1.616, 4.931], [-7.656, 4.242, 5.08], [-4.564, 4.211, 4.999], [-1.465, 4.206, 5.061], [-3.0, 5.549, 6.734], [-6.102, 3.116, 6.762], [-3.018, 2.984, 6.862], [-4.562, 4.438, 6.954], [-6.119, 5.649, 7.011], [-9.12, 2.997, 7.064], [-9.122, 5.651, 7.246], [-1.49, 4.388, 7.228], [-7.649, 4.401, 7.239], [-3.03, 1.283, 7.602], [-6.065, 1.559, 7.615], [-9.114, 1.453, 8.176], [-4.55, 1.429, 8.7], [-4.589, 4.284, 8.798], [-1.737, 1.474, 8.957], [-7.37, 1.403, 8.96], [-7.305, 4.133, 9.129], [-1.836, 4.443, 9.135], [-5.897, 5.525, 9.622], [-3.288, 3.128, 9.681], [-2.03, 0.036, 10.618], [-6.99, 2.757, 10.619], [-4.143, 1.422, 11.824], [-8.829, 1.539, 11.883], [-3.997, 4.359, 11.891], [-8.698, 4.812, 11.972], [-6.36, 5.762, 12.102], [-1.946, 2.742, 12.195], [-1.271, 4.444, 13.896], [-3.615, 0.024, 14.098], [-5.847, 1.587, 14.038], [-8.158, 2.907, 14.16], [-3.564, 2.897, 14.133], [-5.825, 4.215, 14.074], [-8.034, 0.039, 14.154], [-1.245, 1.327, 14.139], [-8.791, 1.425, 16.355], [-4.221, 4.308, 16.331], [-6.437, 0.022, 16.263], [-1.884, 2.952, 16.237], [-8.777, 4.432, 16.301], [-4.216, 1.535, 16.319], [-6.564, 2.915, 16.378], [-2.023, 0.008, 16.355], [-7.193, 4.45, 18.52], [-2.645, 1.541, 18.506], [-4.984, 2.897, 18.616], [-0.43, -0.011, 18.562], [-7.203, 1.374, 18.532], [-2.671, 4.265, 18.544], [-4.858, 0.015, 18.541], [-0.327, 2.922, 18.576]]}}, {"contact_face": "(110)", "contact_strains_percent": [5.4, 4.0], "area_angstrom2": 70.6, "formula": "Ga73O111Rh48Sc20", "electron_barrier_eV": 0.46, "hole_barrier_eV": 3.72, "interface_energy_J_per_m2": -0.62, "rough_electron_barriers_at_the_semiconductors_upper_and_lower_faces_from_the_field_in_its_middle_eV": [0.35, 0.58], "k_mesh": [6, 2, 1], "largest_force_eV_per_angstrom": 0.1, "relaxation_settled": true, "thickest_mixed_layer_angstrom": 2.7, "contact_atoms": 68, "contact_atoms_over_3.6_angstrom_from_the_semiconductors": 36, "structure_from_the_learned_potential": {"lattice_angstrom": [[0.0, 5.808, 0.0], [-12.153, 0.0, 0.0], [5.125, -1.346, 43.743]], "species": ["Sc", "Rh", "Sc", "Sc", "Rh", "Rh", "Rh", "Rh", "Rh", "Rh", "Rh", "Rh", "Ga", "Ga", "Rh", "Rh", "Rh", "Ga", "Ga", "O", "O", "Sc", "Sc", "O", "Sc", "Sc", "O", "O", "O", "O", "O", "O", "O", "O", "O", "O", "Ga", "O", "Ga", "O", "Ga", "Ga", "Ga", "Ga", "Ga", "Ga", "O", "O", "O", "O", "O", "O", "O", "O", "Ga", "Ga", "Ga", "Ga", "Ga", "Ga", "Ga", "Ga", "O", "O", "O", "O", "O", "O", "O", "O", "O", "O", "O", "O", "O", "O", "O", "O", "Ga", "Ga", "Ga", "Ga", "Ga", "Ga", "Ga", "Ga", "O", "O", "O", "O", "O", "O", "O", "O", "Ga", "Ga", "Ga", "Ga", "Ga", "Ga", "Ga", "Ga", "O", "O", "O", "O", "O", "O", "O", "O", "O", "O", "O", "O", "O", "O", "O", "O", "Ga", "Ga", "Ga", "Ga", "Ga", "Ga", "Ga", "Ga", "O", "O", "O", "O", "O", "O", "O", "O", "Ga", "Ga", "Ga", "Ga", "Ga", "Ga", "Ga", "Ga", "O", "O", "O", "O", "O", "O", "O", "O", "O", "O", "O", "O", "O", "O", "O", "O", "Ga", "Ga", "Ga", "Ga", "Ga", "Ga", "Ga", "Ga", "O", "O", "O", "O", "O", "O", "O", "O", "Ga", "Ga", "Ga", "Ga", "Ga", "O", "Ga", "O", "Ga", "O", "O", "O", "Ga", "O", "O", "O", "O", "O", "O", "Sc", "Sc", "Sc", "O", "O", "Sc", "O", "O", "O", "Ga", "Ga", "Ga", "Ga", "Rh", "Rh", "Ga", "Rh", "Rh", "Rh", "Rh", "Rh", "Rh", "Rh", "Rh", "Rh", "Rh", "Sc", "Sc", "Sc", "Rh", "Rh", "Rh", "Rh", "Rh", "Rh", "Sc", "Sc", "Sc", "Rh", "Rh", "Rh", "Rh", "Rh", "Rh", "Rh", "Rh", "Rh", "Sc", "Sc", "Sc", "Rh", "Rh", "Rh", "Rh", "Rh", "Rh", "Rh", "Rh", "Rh"], "cartesian_positions_angstrom": [[-9.162, 0.139, -17.958], [-5.171, 3.0, -17.947], [-1.099, -0.02, -17.695], [-5.184, 0.062, -17.728], [-9.132, 3.039, -17.691], [-1.036, 2.909, -17.488], [-3.211, 1.621, -16.52], [-11.108, 4.357, -16.425], [-11.061, 1.677, -16.349], [-3.201, 4.566, -16.25], [-7.178, 4.419, -16.375], [-7.264, 1.615, -16.276], [-5.195, 3.01, -15.572], [-9.208, 5.722, -15.335], [-1.06, 0.796, -15.227], [-9.162, 3.034, -15.189], [-5.06, 0.41, -15.014], [-3.083, 1.558, -14.012], [-7.364, 1.583, -13.692], [-0.024, 0.043, -13.592], [-9.03, 0.212, -13.443], [-1.157, 4.276, -13.31], [-10.78, 1.438, -13.244], [-6.293, 0.027, -13.205], [-7.855, 4.462, -13.022], [-4.75, 4.423, -13.058], [-8.965, 2.752, -13.045], [-3.046, 3.189, -12.969], [-6.227, 3.029, -12.856], [-12.07, 2.908, -12.845], [-1.491, 4.352, -11.132], [-10.605, 1.46, -11.076], [-4.559, 4.333, -11.015], [-7.682, 4.25, -10.959], [-4.535, 1.655, -10.979], [-1.531, 1.676, -10.969], [-3.014, 2.903, -10.898], [-7.63, 1.588, -10.954], [-12.145, 2.902, -10.876], [-10.584, 4.107, -10.897], [-6.102, 2.783, -10.844], [-9.151, 2.815, -10.758], [-1.506, 0.079, -10.048], [-10.626, 5.711, -10.001], [-4.542, 0.091, -9.981], [-7.609, 0.02, -9.949], [-0.001, 0.031, -9.01], [-3.011, 0.053, -9.002], [-6.069, 0.059, -8.985], [-9.131, 0.04, -8.958], [-3.037, 2.961, -8.958], [-0.001, 2.884, -8.94], [-6.085, 2.928, -8.932], [-9.115, 2.854, -8.86], [-1.525, 2.925, -7.886], [-4.548, 2.938, -7.883], [-10.658, 2.912, -7.843], [-7.584, 2.919, -7.83], [-0.008, 5.74, -7.04], [-3.027, 5.746, -7.04], [-6.068, 5.747, -7.023], [-9.125, 5.731, -7.017], [-1.517, 4.527, -6.999], [-4.552, 4.543, -7.008], [-10.646, 4.526, -6.992], [-7.589, 4.538, -6.992], [-4.552, 1.354, -6.912], [-1.522, 1.345, -6.905], [-10.647, 1.329, -6.881], [-7.583, 1.332, -6.882], [-3.04, 0.154, -5.067], [-0.008, 0.152, -5.062], [-9.113, 0.152, -5.059], [-6.067, 0.154, -5.058], [-3.038, 2.77, -4.931], [0.0, 2.77, -4.931], [-9.115, 2.77, -4.931], [-6.076, 2.77, -4.931], [-1.519, 1.561, -4.864], [-10.634, 1.561, -4.864], [-7.596, 1.561, -4.864], [-4.557, 1.561, -4.864], [-3.038, 4.38, -4.054], [0.0, 4.38, -4.054], [-9.115, 4.38, -4.054], [-6.076, 4.38, -4.054], [-1.519, 4.423, -3.02], [-10.634, 4.423, -3.02], [-7.596, 4.423, -3.02], [-4.557, 4.423, -3.02], [-1.519, 1.426, -2.931], [-10.634, 1.426, -2.931], [-7.596, 1.426, -2.931], [-4.557, 1.426, -2.931], [0.0, 1.469, -1.897], [-9.115, 1.469, -1.897], [-6.076, 1.469, -1.897], [-3.038, 1.469, -1.897], [-1.519, 4.288, -1.087], [-10.634, 4.288, -1.087], [-7.596, 4.288, -1.087], [-4.557, 4.288, -1.087], [0.0, 3.079, -1.02], [-9.115, 3.079, -1.02], [-6.076, 3.079, -1.02], [-3.038, 3.079, -1.02], [0.0, 5.69, -0.913], [-9.115, 5.69, -0.913], [-6.076, 5.69, -0.913], [-3.038, 5.69, -0.913], [-1.519, 4.504, 0.913], [-10.634, 4.504, 0.913], [-7.596, 4.504, 0.913], [-4.557, 4.504, 0.913], [-1.519, 1.308, 1.02], [-10.634, 1.308, 1.02], [-7.596, 1.308, 1.02], [-4.557, 1.308, 1.02], [0.0, 0.099, 1.087], [-9.115, 0.099, 1.087], [-6.076, 0.099, 1.087], [-3.038, 0.099, 1.087], [-1.519, 2.918, 1.897], [-10.634, 2.918, 1.897], [-7.596, 2.918, 1.897], [-4.557, 2.918, 1.897], [0.0, 2.961, 2.931], [-9.115, 2.961, 2.931], [-6.076, 2.961, 2.931], [-3.038, 2.961, 2.931], [0.0, 5.772, 3.02], [-9.115, 5.772, 3.02], [-6.076, 5.772, 3.02], [-3.038, 5.772, 3.02], [-10.634, 0.006, 4.054], [-7.596, 0.006, 4.054], [-4.557, 0.006, 4.054], [-1.519, 0.006, 4.054], [0.0, 2.826, 4.864], [-9.115, 2.826, 4.864], [-6.076, 2.826, 4.864], [-3.038, 2.826, 4.864], [-10.634, 1.616, 4.931], [-7.596, 1.616, 4.931], [-4.557, 1.616, 4.931], [-1.519, 1.616, 4.931], [-10.651, 4.24, 5.08], [-7.608, 4.235, 5.061], [-4.55, 4.233, 5.056], [-1.498, 4.233, 5.059], [-6.09, 3.055, 6.878], [-3.008, 3.045, 6.882], [-9.126, 3.052, 6.903], [-12.159, 3.033, 6.94], [-3.013, 5.644, 6.982], [-6.094, 5.666, 6.971], [-9.125, 5.676, 7.009], [-0.004, 5.681, 7.06], [-4.569, 4.467, 7.0], [-1.496, 4.445, 7.02], [-7.614, 4.459, 7.035], [-10.636, 4.465, 7.051], [-2.983, 1.454, 7.819], [-6.099, 1.469, 7.831], [-9.123, 1.476, 7.884], [-0.023, 1.473, 7.968], [-4.526, 1.464, 8.815], [-7.596, 1.496, 8.928], [-4.581, 4.316, 8.919], [-10.622, 1.476, 8.98], [-1.504, 4.328, 8.99], [-7.61, 4.356, 9.0], [-1.569, 1.46, 9.041], [-10.614, 4.358, 9.018], [-3.06, 4.345, 9.884], [-6.077, 4.368, 9.997], [-12.14, 4.346, 10.017], [-9.105, 4.428, 10.037], [-4.582, 1.451, 10.68], [-5.991, 2.757, 10.9], [-7.474, 1.486, 10.87], [-6.009, 0.16, 10.923], [-10.664, 1.521, 10.902], [-0.002, 2.763, 10.958], [-3.16, 2.84, 11.09], [-9.1, 2.843, 11.057], [-1.536, 1.588, 11.029], [-3.209, 5.817, 11.077], [-9.068, 0.192, 11.065], [0.01, 0.086, 11.062], [-7.514, 1.55, 12.868], [-1.503, 1.257, 12.911], [-10.573, 1.458, 12.977], [-3.556, 4.501, 12.788], [-9.111, 3.028, 13.178], [-0.101, 5.492, 13.158], [-10.453, 4.502, 13.239], [-1.64, 4.138, 13.259], [-8.987, 0.093, 13.282], [-7.672, 4.415, 13.422], [-5.008, 3.2, 13.603], [-4.761, 0.146, 13.721], [-6.039, 1.626, 14.146], [-1.763, 2.506, 14.265], [-6.198, 4.551, 14.516], [-10.935, 1.718, 15.042], [-3.912, 3.289, 15.495], [-8.361, 1.626, 15.558], [-3.802, 0.072, 15.622], [-0.309, 0.01, 15.859], [-6.223, 0.31, 16.478], [-6.331, 3.077, 16.546], [-2.089, 1.705, 16.568], [-9.976, 3.297, 16.669], [-9.976, 0.0, 16.68], [-2.111, 4.396, 16.97], [-4.5, 4.555, 17.854], [-8.008, 4.558, 17.962], [-11.949, 4.461, 17.997], [-11.923, 1.656, 17.936], [-4.296, 1.704, 17.979], [-8.157, 1.645, 18.151], [-6.151, 0.222, 19.349], [-10.094, 0.164, 19.355], [-2.027, 0.217, 19.112], [-6.152, 3.076, 19.352], [-10.084, 3.088, 19.378], [-2.002, 2.964, 19.179], [-8.104, 4.543, 20.7], [-0.036, 4.544, 20.654], [-4.036, 4.542, 20.537], [-8.132, 1.634, 20.782], [-0.003, 1.624, 20.574], [-4.05, 1.63, 20.606], [-6.078, 3.059, 22.006], [-10.132, 3.106, 22.041], [-2.054, 3.098, 21.902], [-6.081, 0.186, 22.013], [-10.138, 0.171, 22.004], [-2.053, 0.168, 21.888], [-8.117, 1.632, 23.467], [-0.028, 1.643, 23.198], [-4.05, 1.628, 23.268], [-8.092, 4.528, 23.377], [-0.022, 4.54, 23.324], [-4.063, 4.538, 23.218], [-6.104, 0.186, 24.708], [-10.16, 0.134, 24.655], [-2.028, 0.219, 24.613], [-6.072, 3.091, 24.68], [-10.14, 3.05, 24.743], [-2.044, 3.109, 24.599]]}, "structure_relaxed_in_r2scan": {"lattice_angstrom": [[0.0, 5.808, 0.0], [-12.153, 0.0, 0.0], [5.155, -1.332, 43.655]], "species": ["Sc", "Rh", "Sc", "Sc", "Rh", "Rh", "Rh", "Rh", "Rh", "Rh", "Rh", "Rh", "Ga", "Ga", "Rh", "Rh", "Rh", "Ga", "Ga", "O", "O", "Sc", "Sc", "O", "Sc", "Sc", "O", "O", "O", "O", "O", "O", "O", "O", "O", "O", "Ga", "O", "Ga", "O", "Ga", "Ga", "Ga", "Ga", "Ga", "Ga", "O", "O", "O", "O", "O", "O", "O", "O", "Ga", "Ga", "Ga", "Ga", "Ga", "Ga", "Ga", "Ga", "O", "O", "O", "O", "O", "O", "O", "O", "O", "O", "O", "O", "O", "O", "O", "O", "Ga", "Ga", "Ga", "Ga", "Ga", "Ga", "Ga", "Ga", "O", "O", "O", "O", "O", "O", "O", "O", "Ga", "Ga", "Ga", "Ga", "Ga", "Ga", "Ga", "Ga", "O", "O", "O", "O", "O", "O", "O", "O", "O", "O", "O", "O", "O", "O", "O", "O", "Ga", "Ga", "Ga", "Ga", "Ga", "Ga", "Ga", "Ga", "O", "O", "O", "O", "O", "O", "O", "O", "Ga", "Ga", "Ga", "Ga", "Ga", "Ga", "Ga", "Ga", "O", "O", "O", "O", "O", "O", "O", "O", "O", "O", "O", "O", "O", "O", "O", "O", "Ga", "Ga", "Ga", "Ga", "Ga", "Ga", "Ga", "Ga", "O", "O", "O", "O", "O", "O", "O", "O", "Ga", "Ga", "Ga", "Ga", "Ga", "O", "Ga", "O", "Ga", "O", "O", "O", "Ga", "O", "O", "O", "O", "O", "O", "Sc", "Sc", "Sc", "O", "O", "Sc", "O", "O", "O", "Ga", "Ga", "Ga", "Ga", "Rh", "Rh", "Ga", "Rh", "Rh", "Rh", "Rh", "Rh", "Rh", "Rh", "Rh", "Rh", "Rh", "Sc", "Sc", "Sc", "Rh", "Rh", "Rh", "Rh", "Rh", "Rh", "Sc", "Sc", "Sc", "Rh", "Rh", "Rh", "Rh", "Rh", "Rh", "Rh", "Rh", "Rh", "Sc", "Sc", "Sc", "Rh", "Rh", "Rh", "Rh", "Rh", "Rh", "Rh", "Rh", "Rh"], "cartesian_positions_angstrom": [[-9.12, 0.133, -17.913], [-5.199, 2.99, -17.906], [-1.117, -0.064, -17.639], [-5.218, 0.066, -17.66], [-9.137, 3.028, -17.617], [-0.918, 2.921, -17.443], [-3.134, 1.779, -16.62], [-11.091, 4.369, -16.352], [-11.002, 1.572, -16.273], [-3.179, 4.538, -16.221], [-7.134, 4.373, -16.335], [-7.264, 1.613, -16.214], [-5.176, 2.97, -15.523], [-9.137, 5.732, -15.292], [-1.041, 0.723, -15.183], [-9.168, 3.085, -15.101], [-5.007, 0.429, -15.038], [-3.058, 1.619, -14.114], [-7.292, 1.569, -13.68], [0.033, 0.014, -13.52], [-8.962, 0.274, -13.384], [-1.131, 4.283, -13.273], [-10.754, 1.453, -13.237], [-6.239, 0.021, -13.121], [-7.843, 4.476, -13.005], [-4.749, 4.418, -13.088], [-9.024, 2.828, -12.916], [-3.021, 3.178, -12.94], [-6.228, 3.023, -12.79], [-12.072, 2.894, -12.79], [-1.5, 4.359, -11.09], [-10.617, 1.466, -11.024], [-4.537, 4.325, -11.002], [-7.673, 4.254, -10.912], [-4.53, 1.665, -10.926], [-1.532, 1.684, -10.903], [-3.013, 2.91, -10.904], [-7.624, 1.6, -10.891], [-12.137, 2.89, -10.86], [-10.604, 4.11, -10.837], [-6.1, 2.794, -10.835], [-9.151, 2.829, -10.81], [-1.513, 0.078, -10.018], [-10.631, 5.721, -9.982], [-4.544, 0.081, -9.981], [-7.611, 0.025, -9.934], [-0.006, 0.032, -8.971], [-3.023, 0.052, -8.966], [-6.065, 0.05, -8.959], [-9.132, 0.034, -8.927], [-3.039, 2.972, -8.926], [-0.009, 2.884, -8.9], [-6.081, 2.935, -8.904], [-9.121, 2.854, -8.86], [-1.531, 2.929, -7.872], [-4.548, 2.942, -7.875], [-10.651, 2.917, -7.849], [-7.596, 2.921, -7.845], [-0.009, 5.734, -7.033], [-3.034, 5.742, -7.032], [-6.073, 5.741, -7.021], [-9.126, 5.728, -7.012], [-1.524, 4.525, -6.953], [-4.556, 4.537, -6.959], [-10.646, 4.519, -6.946], [-7.594, 4.529, -6.956], [-4.557, 1.351, -6.885], [-1.526, 1.341, -6.876], [-10.65, 1.328, -6.859], [-7.586, 1.332, -6.864], [-3.042, 0.163, -5.033], [-0.006, 0.162, -5.031], [-9.114, 0.16, -5.03], [-6.071, 0.163, -5.03], [-3.038, 2.77, -4.931], [0.0, 2.77, -4.931], [-9.115, 2.77, -4.931], [-6.076, 2.77, -4.931], [-1.519, 1.561, -4.864], [-10.634, 1.561, -4.864], [-7.596, 1.561, -4.864], [-4.557, 1.561, -4.864], [-3.038, 4.38, -4.054], [0.0, 4.38, -4.054], [-9.115, 4.38, -4.054], [-6.076, 4.38, -4.054], [-1.519, 4.423, -3.02], [-10.634, 4.423, -3.02], [-7.596, 4.423, -3.02], [-4.557, 4.423, -3.02], [-1.519, 1.426, -2.931], [-10.634, 1.426, -2.931], [-7.596, 1.426, -2.931], [-4.557, 1.426, -2.931], [0.0, 1.469, -1.897], [-9.115, 1.469, -1.897], [-6.076, 1.469, -1.897], [-3.038, 1.469, -1.897], [-1.519, 4.288, -1.087], [-10.634, 4.288, -1.087], [-7.596, 4.288, -1.087], [-4.557, 4.288, -1.087], [0.0, 3.079, -1.02], [-9.115, 3.079, -1.02], [-6.076, 3.079, -1.02], [-3.038, 3.079, -1.02], [0.0, 5.69, -0.913], [-9.115, 5.69, -0.913], [-6.076, 5.69, -0.913], [-3.038, 5.69, -0.913], [-1.519, 4.504, 0.913], [-10.634, 4.504, 0.913], [-7.596, 4.504, 0.913], [-4.557, 4.504, 0.913], [-1.519, 1.308, 1.02], [-10.634, 1.308, 1.02], [-7.596, 1.308, 1.02], [-4.557, 1.308, 1.02], [0.0, 0.099, 1.087], [-9.115, 0.099, 1.087], [-6.076, 0.099, 1.087], [-3.038, 0.099, 1.087], [-1.519, 2.918, 1.897], [-10.634, 2.918, 1.897], [-7.596, 2.918, 1.897], [-4.557, 2.918, 1.897], [0.0, 2.961, 2.931], [-9.115, 2.961, 2.931], [-6.076, 2.961, 2.931], [-3.038, 2.961, 2.931], [0.0, 5.772, 3.02], [-9.115, 5.772, 3.02], [-6.076, 5.772, 3.02], [-3.038, 5.772, 3.02], [-10.634, 0.006, 4.054], [-7.596, 0.006, 4.054], [-4.557, 0.006, 4.054], [-1.519, 0.006, 4.054], [0.0, 2.826, 4.864], [-9.115, 2.826, 4.864], [-6.076, 2.826, 4.864], [-3.038, 2.826, 4.864], [-10.634, 1.616, 4.931], [-7.596, 1.616, 4.931], [-4.557, 1.616, 4.931], [-1.519, 1.616, 4.931], [-10.645, 4.229, 5.05], [-7.609, 4.225, 5.034], [-4.557, 4.223, 5.031], [-1.501, 4.222, 5.029], [-6.092, 3.056, 6.858], [-3.015, 3.047, 6.857], [-9.122, 3.052, 6.886], [-12.153, 3.039, 6.908], [-3.016, 5.645, 6.927], [-6.096, 5.665, 6.933], [-9.12, 5.677, 6.979], [-0.002, 5.678, 7.014], [-4.568, 4.468, 7.0], [-1.499, 4.445, 7.017], [-7.61, 4.458, 7.038], [-10.633, 4.466, 7.048], [-2.99, 1.444, 7.804], [-6.103, 1.462, 7.827], [-9.12, 1.47, 7.89], [-0.022, 1.466, 7.948], [-4.531, 1.447, 8.786], [-7.593, 1.491, 8.912], [-4.576, 4.312, 8.899], [-10.628, 1.475, 8.947], [-1.513, 4.331, 8.958], [-7.605, 4.359, 8.982], [-1.566, 1.445, 8.983], [-10.618, 4.37, 8.99], [-3.059, 4.303, 9.895], [-6.07, 4.355, 9.993], [-12.148, 4.353, 10.001], [-9.108, 4.429, 10.028], [-4.564, 1.431, 10.668], [-5.985, 2.73, 10.847], [-7.472, 1.479, 10.892], [-5.999, 0.15, 10.904], [-10.676, 1.514, 10.895], [-0.01, 2.757, 10.899], [-3.148, 2.77, 11.008], [-9.111, 2.837, 11.007], [-1.538, 1.584, 11.013], [-3.203, 5.8, 11.024], [-9.074, 0.206, 11.016], [-0.009, 0.102, 11.017], [-7.524, 1.561, 12.854], [-1.507, 1.284, 12.875], [-10.6, 1.467, 12.913], [-3.612, 4.677, 12.868], [-9.167, 3.043, 13.137], [-0.134, 5.509, 13.16], [-10.492, 4.525, 13.154], [-1.666, 4.166, 13.21], [-9.023, 0.112, 13.271], [-7.742, 4.424, 13.29], [-5.103, 3.395, 13.576], [-4.475, 0.484, 13.676], [-5.986, 1.653, 14.153], [-1.844, 2.538, 14.217], [-6.455, 4.458, 14.6], [-10.946, 1.722, 15.055], [-3.96, 3.372, 15.461], [-8.379, 1.622, 15.505], [-3.805, 0.16, 15.582], [-0.328, 0.052, 15.876], [-6.235, 0.289, 16.392], [-6.364, 3.044, 16.562], [-2.088, 1.786, 16.539], [-9.957, 3.334, 16.615], [-9.946, -0.03, 16.641], [-2.126, 4.404, 16.928], [-4.489, 4.572, 17.836], [-7.992, 4.547, 17.98], [-11.971, 4.469, 17.982], [-11.89, 1.685, 17.922], [-4.298, 1.732, 17.97], [-8.122, 1.642, 18.114], [-6.135, 0.233, 19.327], [-10.061, 0.178, 19.322], [-2.003, 0.182, 19.033], [-6.124, 3.058, 19.37], [-10.04, 3.154, 19.319], [-1.958, 3.006, 19.125], [-8.072, 4.553, 20.684], [-0.016, 4.578, 20.61], [-4.021, 4.543, 20.492], [-8.132, 1.64, 20.746], [0.029, 1.663, 20.547], [-4.027, 1.626, 20.588], [-6.048, 3.026, 21.997], [-10.123, 3.114, 21.983], [-2.051, 3.09, 21.84], [-6.065, 0.244, 21.999], [-10.119, 0.225, 21.952], [-2.037, 0.179, 21.841], [-8.108, 1.657, 23.476], [-0.031, 1.656, 23.168], [-4.008, 1.626, 23.26], [-8.038, 4.542, 23.351], [-0.028, 4.522, 23.27], [-4.044, 4.555, 23.175], [-6.066, 0.173, 24.674], [-10.17, -0.004, 24.532], [-1.991, 0.214, 24.555], [-6.035, 3.135, 24.65], [-10.143, 3.082, 24.691], [-2.035, 3.134, 24.541]]}}, {"contact_face": "(100)", "contact_strains_percent": [-1.4, -5.7], "area_angstrom2": 70.6, "formula": "Ga65O102Rh46Sc21", "electron_barrier_eV": 0.38, "hole_barrier_eV": 3.81, "interface_energy_J_per_m2": -1.24, "k_mesh": [4, 4, 1], "largest_force_eV_per_angstrom": 0.044, "relaxation_settled": true, "thickest_mixed_layer_angstrom": 2.8, "contact_atoms": 67, "contact_atoms_over_3.6_angstrom_from_the_semiconductors": 40, "structure_from_the_learned_potential": {"lattice_angstrom": [[6.077, 5.808, 0.0], [-6.077, 5.808, 0.0], [1.838, 0.119, 39.588]], "species": ["Rh", "Rh", "Rh", "Rh", "Rh", "Rh", "Rh", "Rh", "Rh", "Rh", "Ga", "Rh", "Ga", "Ga", "Sc", "Sc", "O", "Sc", "O", "O", "Sc", "O", "O", "O", "O", "O", "Sc", "O", "O", "O", "O", "O", "Ga", "Ga", "O", "O", "Ga", "Ga", "O", "Ga", "Ga", "Ga", "Ga", "O", "O", "O", "O", "O", "O", "O", "O", "Ga", "Ga", "Ga", "Ga", "Ga", "Ga", "Ga", "Ga", "O", "O", "O", "O", "O", "O", "O", "O", "O", "O", "O", "O", "O", "O", "O", "O", "Ga", "Ga", "Ga", "Ga", "Ga", "Ga", "Ga", "Ga", "O", "O", "O", "O", "O", "O", "O", "O", "Ga", "Ga", "Ga", "Ga", "Ga", "Ga", "Ga", "Ga", "O", "O", "O", "O", "O", "O", "O", "O", "O", "O", "O", "O", "O", "O", "O", "O", "Ga", "Ga", "Ga", "Ga", "Ga", "Ga", "Ga", "Ga", "O", "O", "O", "O", "O", "O", "O", "O", "Ga", "Ga", "Ga", "Ga", "Ga", "Ga", "Ga", "Ga", "O", "O", "O", "O", "O", "O", "O", "O", "O", "O", "O", "O", "O", "O", "Ga", "O", "O", "Ga", "Ga", "Ga", "Ga", "Ga", "Ga", "Ga", "O", "O", "O", "O", "O", "O", "O", "O", "Ga", "Ga", "Ga", "Ga", "Sc", "Ga", "Ga", "O", "O", "O", "O", "O", "O", "Sc", "Rh", "Rh", "Sc", "Sc", "Sc", "Sc", "Rh", "Rh", "Rh", "Rh", "Rh", "Rh", "Rh", "Rh", "Rh", "Rh", "Rh", "Rh", "Rh", "Sc", "Sc", "Sc", "Sc", "Sc", "Rh", "Rh", "Rh", "Rh", "Rh", "Rh", "Rh", "Rh", "Rh", "Rh", "Rh", "Rh", "Rh", "Rh", "Rh", "Sc", "Sc", "Sc", "Sc", "Sc", "Rh", "Rh", "Rh", "Rh", "Rh"], "cartesian_positions_angstrom": [[3.596, 7.822, -16.503], [1.089, 6.735, -16.396], [-0.961, 5.128, -16.476], [0.248, 9.295, -16.224], [-4.268, 6.746, -16.34], [5.421, 5.827, -16.267], [0.056, 2.726, -16.421], [-3.505, 4.358, -16.18], [-1.59, 7.554, -16.049], [2.537, 3.555, -16.169], [3.061, 5.751, -15.404], [-1.651, 3.536, -14.66], [0.17, 7.414, -14.267], [-3.235, 7.459, -14.234], [-1.495, 9.987, -13.438], [-4.524, 4.505, -13.342], [5.925, 5.695, -13.327], [1.444, 4.444, -13.252], [3.189, 5.745, -13.367], [0.139, 5.957, -13.138], [-1.414, 1.422, -13.137], [-3.233, 6.018, -13.081], [0.109, 8.776, -12.958], [2.941, 2.993, -12.902], [-0.193, 3.204, -12.931], [-2.862, 3.235, -12.885], [-1.558, 5.087, -12.617], [-1.517, 9.972, -11.122], [1.525, 10.1, -11.086], [1.49, 4.303, -11.077], [-1.511, 1.576, -11.042], [-1.511, 7.288, -10.998], [0.005, 8.605, -10.927], [-3.028, 8.583, -10.912], [1.558, 7.459, -10.956], [1.468, 1.664, -10.933], [-3.082, 2.92, -10.836], [0.032, 2.93, -10.784], [-1.509, 4.282, -10.751], [4.562, 5.724, -10.066], [-4.585, 5.848, -10.056], [1.545, 5.86, -10.045], [-1.514, 5.898, -9.755], [3.066, 5.819, -9.03], [-0.023, 0.014, -9.027], [-0.014, 8.717, -8.97], [3.053, 2.913, -8.965], [-3.12, 5.875, -8.945], [0.085, 5.873, -8.934], [-3.043, 2.899, -8.917], [0.003, 2.904, -8.887], [1.494, 8.722, -7.885], [-1.516, 8.74, -7.877], [1.55, 2.915, -7.869], [-1.529, 2.92, -7.851], [-0.006, 11.547, -7.047], [3.046, 5.742, -7.046], [-3.069, 5.733, -7.007], [0.03, 5.731, -7.002], [-1.522, 4.554, -7.032], [4.558, 4.532, -6.997], [-4.58, 4.513, -6.989], [1.547, 4.516, -6.98], [-1.518, 7.152, -6.909], [4.556, 7.142, -6.896], [1.53, 7.148, -6.892], [-4.565, 7.145, -6.89], [-3.035, 5.96, -5.058], [0.0, 0.152, -5.065], [-0.003, 5.96, -5.059], [3.038, 5.961, -5.062], [-3.038, 8.578, -4.931], [0.0, 2.77, -4.931], [0.0, 8.578, -4.931], [3.038, 8.578, -4.931], [-1.519, 7.369, -4.864], [1.519, 1.561, -4.864], [1.519, 7.369, -4.864], [-1.519, 1.561, -4.864], [-3.038, 4.38, -4.054], [0.0, 10.188, -4.054], [0.0, 4.38, -4.054], [3.038, 4.38, -4.054], [-1.519, 4.423, -3.02], [-4.557, 4.423, -3.02], [1.519, 4.423, -3.02], [4.557, 4.423, -3.02], [-1.519, 7.234, -2.931], [-4.557, 7.234, -2.931], [1.519, 7.234, -2.931], [4.557, 7.234, -2.931], [0.0, 7.276, -1.897], [-3.038, 7.276, -1.897], [3.038, 7.276, -1.897], [0.0, 1.469, -1.897], [-1.519, 4.288, -1.087], [1.519, 10.096, -1.087], [1.519, 4.288, -1.087], [-1.519, 10.096, -1.087], [0.0, 3.079, -1.02], [-3.038, 3.079, -1.02], [3.038, 3.079, -1.02], [0.0, 8.886, -1.02], [0.0, 5.69, -0.913], [-3.038, 5.69, -0.913], [3.038, 5.69, -0.913], [0.0, 11.498, -0.913], [-1.519, 4.504, 0.913], [-4.557, 4.504, 0.913], [1.519, 4.504, 0.913], [4.557, 4.504, 0.913], [-1.519, 7.116, 1.02], [-4.557, 7.116, 1.02], [1.519, 7.116, 1.02], [4.557, 7.116, 1.02], [0.0, 5.907, 1.087], [-3.038, 5.907, 1.087], [3.038, 5.907, 1.087], [0.0, 0.099, 1.087], [-1.519, 2.918, 1.897], [1.519, 8.726, 1.897], [1.519, 2.918, 1.897], [-1.519, 8.726, 1.897], [0.0, 2.961, 2.931], [-3.038, 2.961, 2.931], [3.038, 2.961, 2.931], [0.0, 8.769, 2.931], [0.0, 5.772, 3.02], [-3.038, 5.772, 3.02], [3.038, 5.772, 3.02], [0.0, 11.58, 3.02], [1.519, 5.814, 4.054], [-1.519, 5.814, 4.054], [4.557, 5.814, 4.054], [-4.557, 5.814, 4.054], [0.0, 2.826, 4.864], [3.038, 8.634, 4.864], [-3.038, 8.634, 4.864], [0.0, 8.634, 4.864], [1.519, 1.616, 4.931], [-1.519, 1.616, 4.931], [-1.519, 7.424, 4.931], [1.519, 7.424, 4.931], [1.527, 4.235, 5.068], [-1.518, 4.225, 5.078], [-1.52, 10.051, 5.073], [1.513, 10.04, 5.068], [0.023, 8.857, 6.885], [2.996, 3.051, 6.89], [-3.009, 3.036, 6.907], [-0.012, 3.027, 6.912], [-3.028, 5.65, 6.934], [-0.02, 5.633, 6.938], [4.557, 4.453, 7.003], [0.026, 11.446, 7.087], [3.024, 5.639, 7.099], [-4.513, 4.432, 7.037], [1.477, 4.436, 7.044], [-1.524, 4.428, 7.139], [0.004, 7.236, 7.771], [-3.095, 7.246, 7.789], [0.044, 1.474, 7.895], [3.054, 7.293, 7.895], [-1.548, 7.277, 8.774], [1.489, 7.279, 8.889], [-1.517, 10.041, 8.933], [4.594, 7.24, 8.95], [-4.527, 7.289, 8.996], [-4.388, 4.361, 8.984], [1.359, 4.311, 9.012], [-1.522, 4.358, 9.144], [0.086, 10.269, 9.785], [2.97, 4.391, 9.806], [-0.047, 4.213, 10.322], [-3.01, 4.544, 10.323], [-1.451, 7.546, 10.729], [1.544, 7.274, 10.782], [4.582, 7.235, 10.847], [3.043, 8.466, 10.917], [2.989, 5.849, 10.95], [0.132, 8.812, 10.967], [6.015, 5.819, 11.017], [-0.027, 6.097, 11.013], [3.022, 3.027, 11.126], [1.481, 1.473, 11.119], [0.05, 3.046, 12.569], [-3.347, 5.547, 12.679], [2.638, 4.754, 12.821], [0.194, 9.71, 12.895], [-2.518, 2.963, 12.96], [-0.787, 5.648, 12.985], [5.041, 6.317, 13.171], [-2.293, 8.124, 13.182], [1.393, 7.224, 13.297], [4.414, 4.328, 14.882], [1.896, 3.067, 14.931], [-5.212, 5.607, 14.946], [3.241, 6.674, 14.99], [-0.471, 7.786, 14.991], [-0.45, 2.078, 15.069], [1.954, 9.077, 15.037], [0.822, 5.384, 15.064], [-2.853, 6.597, 15.105], [-1.662, 4.328, 15.154], [-1.014, 6.094, 17.12], [-2.282, 2.573, 17.121], [2.624, 4.905, 17.033], [1.374, 1.423, 17.113], [0.142, 9.572, 17.004], [1.398, 7.248, 17.037], [0.18, 3.736, 17.095], [5.025, 6.058, 17.04], [-2.266, 8.415, 17.036], [-3.5, 4.912, 17.091], [-0.427, 7.856, 19.096], [-1.641, 4.337, 19.105], [3.221, 6.635, 19.117], [2.001, 3.187, 19.076], [-5.333, 5.445, 19.099], [0.81, 5.512, 19.093], [-0.47, 1.979, 19.104], [4.434, 4.33, 19.102], [-2.859, 6.649, 19.066], [1.976, 8.985, 19.119], [-0.969, 6.088, 21.117], [-2.311, 2.652, 21.126], [2.673, 4.873, 21.18], [1.328, 1.401, 21.011], [0.175, 9.592, 21.3], [1.382, 7.235, 21.073], [0.206, 3.751, 21.062], [4.999, 6.064, 21.253], [-2.281, 8.363, 21.053], [-3.432, 4.998, 21.159]]}, "structure_relaxed_in_r2scan": {"lattice_angstrom": [[6.077, 5.808, 0.0], [-6.077, 5.808, 0.0], [1.906, 0.175, 39.549]], "species": ["Rh", "Rh", "Rh", "Rh", "Rh", "Rh", "Rh", "Rh", "Rh", "Rh", "Ga", "Rh", "Ga", "Ga", "Sc", "Sc", "O", "Sc", "O", "O", "Sc", "O", "O", "O", "O", "O", "Sc", "O", "O", "O", "O", "O", "Ga", "Ga", "O", "O", "Ga", "Ga", "O", "Ga", "Ga", "Ga", "Ga", "O", "O", "O", "O", "O", "O", "O", "O", "Ga", "Ga", "Ga", "Ga", "Ga", "Ga", "Ga", "Ga", "O", "O", "O", "O", "O", "O", "O", "O", "O", "O", "O", "O", "O", "O", "O", "O", "Ga", "Ga", "Ga", "Ga", "Ga", "Ga", "Ga", "Ga", "O", "O", "O", "O", "O", "O", "O", "O", "Ga", "Ga", "Ga", "Ga", "Ga", "Ga", "Ga", "Ga", "O", "O", "O", "O", "O", "O", "O", "O", "O", "O", "O", "O", "O", "O", "O", "O", "Ga", "Ga", "Ga", "Ga", "Ga", "Ga", "Ga", "Ga", "O", "O", "O", "O", "O", "O", "O", "O", "Ga", "Ga", "Ga", "Ga", "Ga", "Ga", "Ga", "Ga", "O", "O", "O", "O", "O", "O", "O", "O", "O", "O", "O", "O", "O", "O", "Ga", "O", "O", "Ga", "Ga", "Ga", "Ga", "Ga", "Ga", "Ga", "O", "O", "O", "O", "O", "O", "O", "O", "Ga", "Ga", "Ga", "Ga", "Sc", "Ga", "Ga", "O", "O", "O", "O", "O", "O", "Sc", "Rh", "Rh", "Sc", "Sc", "Sc", "Sc", "Rh", "Rh", "Rh", "Rh", "Rh", "Rh", "Rh", "Rh", "Rh", "Rh", "Rh", "Rh", "Rh", "Sc", "Sc", "Sc", "Sc", "Sc", "Rh", "Rh", "Rh", "Rh", "Rh", "Rh", "Rh", "Rh", "Rh", "Rh", "Rh", "Rh", "Rh", "Rh", "Rh", "Sc", "Sc", "Sc", "Sc", "Sc", "Rh", "Rh", "Rh", "Rh", "Rh"], "cartesian_positions_angstrom": [[3.553, 7.79, -16.538], [1.025, 6.581, -16.381], [-1.076, 5.042, -16.565], [0.23, 9.184, -16.231], [-4.308, 6.714, -16.297], [5.402, 5.767, -16.225], [0.014, 2.704, -16.414], [-3.589, 4.334, -16.17], [-1.6, 7.453, -16.007], [2.508, 3.482, -16.127], [3.048, 5.712, -15.427], [-1.726, 3.526, -14.659], [0.151, 7.384, -14.241], [-3.207, 7.445, -14.202], [-1.495, 9.967, -13.504], [-4.544, 4.508, -13.322], [5.907, 5.679, -13.286], [1.457, 4.439, -13.22], [3.186, 5.719, -13.367], [0.149, 5.938, -13.076], [-1.44, 1.416, -13.136], [-3.233, 5.997, -13.035], [0.097, 8.764, -12.916], [2.959, 2.986, -12.856], [-0.167, 3.18, -12.825], [-2.896, 3.216, -12.814], [-1.553, 5.022, -12.636], [-1.516, 9.978, -11.07], [1.504, 10.098, -11.029], [1.522, 4.304, -11.023], [-1.52, 1.566, -11.015], [-1.509, 7.322, -10.937], [0.001, 8.624, -10.923], [-3.018, 8.606, -10.897], [1.55, 7.469, -10.893], [1.486, 1.673, -10.871], [-3.087, 2.925, -10.843], [0.036, 2.927, -10.817], [-1.515, 4.283, -10.72], [4.561, 5.733, -10.053], [-4.583, 5.852, -10.032], [1.545, 5.865, -10.017], [-1.515, 5.9, -9.762], [3.069, 5.825, -8.991], [-0.025, 0.021, -8.991], [-0.011, 8.726, -8.929], [3.057, 2.923, -8.922], [-3.111, 5.87, -8.913], [0.075, 5.869, -8.904], [-3.041, 2.907, -8.894], [0.005, 2.913, -8.881], [1.501, 8.728, -7.878], [-1.512, 8.746, -7.863], [1.543, 2.921, -7.871], [-1.522, 2.925, -7.858], [-0.003, 11.548, -7.045], [3.049, 5.74, -7.043], [-3.063, 5.729, -7.001], [0.028, 5.727, -6.996], [-1.52, 4.543, -6.981], [4.562, 4.532, -6.953], [-4.576, 4.513, -6.952], [1.545, 4.516, -6.947], [-1.517, 7.151, -6.876], [4.559, 7.147, -6.873], [1.532, 7.147, -6.867], [-4.565, 7.148, -6.867], [-3.036, 5.967, -5.032], [0.001, 0.161, -5.035], [-0.0, 5.967, -5.031], [3.039, 5.969, -5.034], [-3.038, 8.578, -4.931], [0.0, 2.77, -4.931], [0.0, 8.578, -4.931], [3.038, 8.578, -4.931], [-1.519, 7.369, -4.864], [1.519, 1.561, -4.864], [1.519, 7.369, -4.864], [-1.519, 1.561, -4.864], [-3.038, 4.38, -4.054], [0.0, 10.188, -4.054], [0.0, 4.38, -4.054], [3.038, 4.38, -4.054], [-1.519, 4.423, -3.02], [-4.557, 4.423, -3.02], [1.519, 4.423, -3.02], [4.557, 4.423, -3.02], [-1.519, 7.234, -2.931], [-4.557, 7.234, -2.931], [1.519, 7.234, -2.931], [4.557, 7.234, -2.931], [0.0, 7.276, -1.897], [-3.038, 7.276, -1.897], [3.038, 7.276, -1.897], [0.0, 1.469, -1.897], [-1.519, 4.288, -1.087], [1.519, 10.096, -1.087], [1.519, 4.288, -1.087], [-1.519, 10.096, -1.087], [0.0, 3.079, -1.02], [-3.038, 3.079, -1.02], [3.038, 3.079, -1.02], [0.0, 8.886, -1.02], [0.0, 5.69, -0.913], [-3.038, 5.69, -0.913], [3.038, 5.69, -0.913], [0.0, 11.498, -0.913], [-1.519, 4.504, 0.913], [-4.557, 4.504, 0.913], [1.519, 4.504, 0.913], [4.557, 4.504, 0.913], [-1.519, 7.116, 1.02], [-4.557, 7.116, 1.02], [1.519, 7.116, 1.02], [4.557, 7.116, 1.02], [0.0, 5.907, 1.087], [-3.038, 5.907, 1.087], [3.038, 5.907, 1.087], [0.0, 0.099, 1.087], [-1.519, 2.918, 1.897], [1.519, 8.726, 1.897], [1.519, 2.918, 1.897], [-1.519, 8.726, 1.897], [0.0, 2.961, 2.931], [-3.038, 2.961, 2.931], [3.038, 2.961, 2.931], [0.0, 8.769, 2.931], [0.0, 5.772, 3.02], [-3.038, 5.772, 3.02], [3.038, 5.772, 3.02], [0.0, 11.58, 3.02], [1.519, 5.814, 4.054], [-1.519, 5.814, 4.054], [4.557, 5.814, 4.054], [-4.557, 5.814, 4.054], [0.0, 2.826, 4.864], [3.038, 8.634, 4.864], [-3.038, 8.634, 4.864], [0.0, 8.634, 4.864], [1.519, 1.616, 4.931], [-1.519, 1.616, 4.931], [-1.519, 7.424, 4.931], [1.519, 7.424, 4.931], [1.524, 4.23, 5.036], [-1.519, 4.217, 5.039], [-1.52, 10.044, 5.042], [1.516, 10.03, 5.031], [0.026, 8.856, 6.859], [3.002, 3.058, 6.853], [-3.013, 3.033, 6.886], [-0.01, 3.031, 6.879], [-3.026, 5.653, 6.892], [-0.018, 5.646, 6.912], [4.557, 4.471, 6.989], [0.025, 11.462, 7.01], [3.024, 5.665, 7.051], [-4.515, 4.435, 7.024], [1.482, 4.451, 7.034], [-1.522, 4.435, 7.14], [0.016, 7.238, 7.788], [-3.098, 7.246, 7.766], [0.044, 1.469, 7.876], [3.042, 7.299, 7.922], [-1.556, 7.297, 8.739], [1.486, 7.28, 8.914], [-1.512, 10.065, 8.893], [4.604, 7.241, 8.925], [-4.526, 7.287, 8.963], [-4.409, 4.378, 8.94], [1.381, 4.306, 8.961], [-1.525, 4.363, 9.094], [0.081, 10.267, 9.776], [2.978, 4.389, 9.787], [-0.037, 4.203, 10.278], [-3.019, 4.546, 10.288], [-1.457, 7.537, 10.71], [1.549, 7.248, 10.875], [4.61, 7.264, 10.84], [3.057, 8.471, 10.859], [3.024, 5.83, 10.926], [0.099, 8.817, 10.933], [6.028, 5.822, 10.992], [-0.069, 6.073, 10.929], [3.01, 3.013, 11.075], [1.489, 1.474, 11.117], [-0.001, 3.014, 12.492], [-3.269, 5.58, 12.588], [2.641, 4.753, 12.791], [0.2, 9.66, 12.872], [-2.6, 2.962, 12.912], [-0.695, 5.612, 12.918], [5.03, 6.262, 13.128], [-2.276, 8.135, 13.137], [1.39, 7.212, 13.365], [4.403, 4.297, 14.857], [1.863, 3.044, 14.858], [-5.224, 5.591, 14.918], [3.263, 6.664, 14.98], [-0.493, 7.766, 14.998], [-0.486, 2.095, 15.005], [1.941, 9.079, 15.059], [0.832, 5.356, 15.073], [-2.862, 6.568, 15.052], [-1.664, 4.334, 15.106], [-1.008, 6.08, 17.11], [-2.3, 2.568, 17.099], [2.631, 4.879, 17.006], [1.353, 1.415, 17.084], [0.125, 9.559, 17.001], [1.392, 7.236, 17.045], [0.16, 3.717, 17.058], [5.02, 6.047, 17.004], [-2.279, 8.377, 16.992], [-3.505, 4.921, 17.069], [-0.436, 7.843, 19.072], [-1.654, 4.327, 19.095], [3.201, 6.625, 19.073], [1.991, 3.161, 19.042], [-5.339, 5.448, 19.089], [0.813, 5.492, 19.058], [-0.5, 1.953, 19.093], [4.427, 4.324, 19.095], [-2.861, 6.646, 19.06], [1.97, 9.002, 19.094], [-0.975, 6.085, 21.109], [-2.344, 2.624, 21.137], [2.669, 4.847, 21.155], [1.306, 1.387, 21.024], [0.184, 9.595, 21.328], [1.363, 7.219, 21.027], [0.181, 3.727, 20.953], [4.981, 6.05, 21.223], [-2.314, 8.352, 21.046], [-3.416, 4.994, 21.131]]}}], "notes_on_the_results": {"notes": ["in cells 2 and 3 one or more of the contact's atoms have at least four O neighbours, as in their oxide, which the mixed layer's thickness can miss; the barrier is that of this reacted interface", "at electron barriers under 0.31 eV the Fermi level is inside r²SCAN's own conduction band, whose electrons may hold the barrier up", "in all of its cells the two crystals have mixed, so the interface isn't abrupt: the barrier there is that of the mixed layer found, and not of the contact's own crystal and face, and the interface energy includes the heat of that reaction, as far as this thin cell and short search let it go", "the search could add or remove atoms at the chemical potentials given, as if from a reservoir, and the interface energy includes what that gained; had the two crystals been their only source, with pure elements left over, the same cells would give 0.39 J/m², or less if those elements reacted in turn", "the valence edge is the highest level on the k-mesh, without spin–orbit coupling, so the gap and the hole barrier may be a little over this method's converged values"]}, "run_times": ["structure search with the learned potential PET-MAD, 3 runs (150 to 252 atoms): 765 to 1,278 s each on 16 vCPUs (AMD EPYC, Intel Xeon).", "r²SCAN relaxation, 3 runs (150 to 252 atoms): 254 to 637 s each on 16 vCPUs (AMD EPYC).", "r²SCAN single point (150 atoms): 594 s on 16 vCPUs (AMD EPYC).", "r²SCAN single point, 2 runs (234 to 252 atoms): 261 to 680 s each on 60 vCPUs (AMD EPYC, Intel Xeon)."]}